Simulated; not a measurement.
{"formula": "CaLa4Pt4", "space_group": "I4/m", "property": "relaxed structure and formation energy", "method": {"name": "r²SCAN", "program": "our DFT code", "known_error": "On alloys and other crystals with few anions or none in our tests, it missed measured formation enthalpies by 0.05 eV per atom and volumes by 1.5% on average. Its competing phases and elements may have used any of our builds. Put on one zero, their energies agreed within 0.13 meV per atom in nine of ten, but about one magnetic run in fifty ended in another state."}, "notes": ["A learned potential took the relaxation's first steps, and DFT finished it. No distortion of lower symmetry was looked for, except any that an order of spins or orbitals brings, so the crystal may be unstable against one.", "The values with spin–orbit coupling rest on a further run, with no atom moved. All the others leave it out. In our tests on six compounds, our DFT code and VASP differed by 0.01 eV per atom on average in the coupling's effect on the formation energy.", "The hull is built from a list of measured and predicted phases of these elements, in the same method. Most of those were relaxed by a learned potential and then loosely by DFT, which in a few left the potential's cell as it was.", "In our tests the cohesive energies of 22 transition metals missed by 0.4 eV per atom on average, and a compound carries its elements' errors in proportion.", "The states at the Fermi level are averaged over about 0.1 eV.", "The formation energy is relative to fcc Ca, double hcp La and fcc Pt.", "Our list of phases has no other structure of this formula, so none was compared."], "values": {"formation_energy_eV_per_atom": -1.106, "energy_above_hull_meV_per_atom": 39, "cohesive_energy_eV_per_atom": 5.61, "band_gap_eV": 0.0, "states_at_fermi_level_per_eV_per_atom": 0.69, "unenhanced_sommerfeld_coefficient_mJ_per_K2_per_mol_of_atoms": 1.63, "density_g_per_cm3": 8.59, "volume_Å3_per_atom": 29.57, "magnetic_order": "none", "formation_energy_with_spin_orbit_eV_per_atom": -1.058, "band_gap_with_spin_orbit_eV": 0.0, "states_at_fermi_level_with_spin_orbit_per_eV_per_atom": 0.66, "dimensions_of_bonding": 3, "is_polar": false, "nearest_neighbours_Å": {"La–Pt": 2.91, "Ca–Pt": 2.98}, "neighbours": {"Ca": "4 Pt at 2.98 Å [square]", "La": "5 Pt (1 at 2.91, 3 at 2.96 and 1 at 3.02 Å) [square pyramid]", "Pt": "5 La (1 at 2.91, 3 at 2.96 and 1 at 3.02 Å) and 1 Ca at 2.98 Å"}, "lowest_mixture_of_other_formulas": [{"formula": "LaPt", "space_group": "Cmcm", "share_of_atoms": 0.611, "formation_energy_eV_per_atom": -1.273, "structure_is_from": "the Materials Project"}, {"formula": "La4Pt3", "space_group": "R-3c", "share_of_atoms": 0.194, "formation_energy_eV_per_atom": -1.126, "structure_is_from": "Alexandria"}, {"formula": "Ca4LaPt2", "space_group": "C2/c", "share_of_atoms": 0.194, "formation_energy_eV_per_atom": -0.759, "structure_is_from": "our own calculations"}], "energy_above_that_mixture_meV_per_atom": 39}, "structure": {"cell": {"a": 9.481, "c": 5.922}, "sites": [["Ca", "2a", 0, 0, 0], ["La", "8h", 0.1874, 0.3952, 0], ["Pt", "8h", 0.1034, 0.7026, 0]], "relaxed_in": "r²SCAN", "before_relaxation": {"source": "a calculated one from the Alexandria database", "space_group": "I4/m", "cell": {"a": 9.501, "c": 5.935}, "sites": [["Ca", "2a", 0, 0, 0], ["La", "8h", 0.1875, 0.3965, 0], ["Pt", "8h", 0.1037, 0.7026, 0]]}}, "notes_on_the_results": {"notes": ["No lower state came from starting with parallel or opposed spins. The relaxation ended with a net 0.13 μB in its cell of 9 atoms, which counts as only a trace, so the final run had no spin."]}, "run_times": {"relaxation_and_ground_state": ["The learned potential PET-MAD, first guess at the structure, which DFT may not use (9 atoms): 11 s on 4 vCPUs (AMD EPYC).", "Our DFT code, r²SCAN single point, 6 runs (9 atoms): from 8 s (160 k-points, light settings) to 46 s (160 k-points, spin-polarised, light settings) on 4 vCPUs (AMD EPYC), summing to 2.1 min.", "Our DFT code, r²SCAN single point, 5 runs (spin-polarised, light settings): from 12 s (9 atoms, 160 k-points) to 29 s (18 atoms, 80 k-points) on 16 vCPUs (AMD EPYC), summing to 98 s.", "Our DFT code, r²SCAN relaxation (9 atoms, 160 k-points, spin-polarised, 5 steps): 21 s on 16 vCPUs (AMD EPYC).", "Our DFT code, r²SCAN single point with band energies (9 atoms, 180 k-points, bands at 112 k-points): 12 s on 16 vCPUs (AMD EPYC).", "Our DFT code, r²SCAN single point with density of states (9 atoms, 81 k-points, 648-point k-mesh for the density of states): 10 s on 16 vCPUs (AMD EPYC).", "Our DFT code, r²SCAN+SOC single point with density of states (9 atoms, 81 k-points, 648-point k-mesh for the density of states): 33 s on 16 vCPUs (AMD EPYC).", "Together these used 56 vCPU-minutes."]}}